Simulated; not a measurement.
{"material": "β-AlIn₀.₂₅Ga₀.₇₅O₃/β-In₀.₂₅Ga₁.₇₅O₃ on β-In₀.₂₅Ga₁.₇₅O₃(010)", "family": "junctions of β-Ga₂O₃'s alloys", "design": {"substrate": "beta-In0.25Ga1.75O3", "face": "010", "first": "beta-AlIn0.25Ga0.75O3", "second": "beta-In0.25Ga1.75O3"}, "junction": "β-AlIn₀.₂₅Ga₀.₇₅O₃/β-In₀.₂₅Ga₁.₇₅O₃ on β-In₀.₂₅Ga₁.₇₅O₃(010)", "structure": "β-gallia", "substrate": "β-In₀.₂₅Ga₁.₇₅O₃", "face": "(010)", "method": {"program": "dft", "version": "0.2.0 for most permittivities and relaxations of superlattices", "settings": "PAW at 520 eV. Each layer is relaxed in r²SCAN as a strained bulk crystal. Its band edges are those of a dielectric-dependent hybrid, which is PBE0 with its share of exact exchange set once to the inverse of the layer's electronic permittivity in r²SCAN. r²SCAN adds the shifts from a finer k-mesh and from spin–orbit coupling. The potentials at the atoms of an r²SCAN superlattice line up the two layers, whose middles are held while the interfaces relax, and the barriers are the mean of its two interfaces'."}, "check_against_measurements": {"summary": "The barrier for electrons was compared with 10 measured junctions of β-(Al,Ga)₂O₃ on β-Ga₂O₃ (Bhuiyan et al., 2020, 2021 and 2023; Wakabayashi et al., 2018), each a valence offset from photoemission plus measured gaps, with up to 52% Al, which was rounded to eighths. Its mean error was 0.07 eV in a value and 0.12 eV in a change between two junctions, but nine of the ten come from one laboratory and are uncertain by 0.15 to 0.2 eV, and four are on (100), which isn't offered here since its calculated value depends by up to 0.2 eV on where the alloy's cell is cut. The barrier for holes, on which the type of alignment rests, failed its check, and the face's effect, alloys with In or more Al, other substrates and the gaps are unchecked.", "properties": {"barrier for electrons": {"bar": "met", "least_change_taken_as_resolved": "0.2 eV"}}, "failed": {"barrier for holes": "an error in a change of 0.133 eV, against a bar of 0.06 and 0.125 for predicting no change"}}, "warnings": "An alloy is one small ordered cell, the interfaces are undoped, and the atoms don't vibrate. Whether a layer could be grown, or would relax its strain, separate or take another structure, is untested.", "definitions": "The barrier for electrons is the second layer's conduction edge less the first's, and that for holes is the first's valence edge less the second's. Of the four methods, the last is the result, and the only one that the check against measurements speaks of. The substrate only sets the lattice in the plane. Strain is positive under tension, against a lattice that in an alloy is interpolated linearly between calculated ones.", "barriers_from_the_first_layer_into_the_second_eV": {"r²SCAN": {"electrons": -0.754, "holes": 0.23}, "HSE06": {"electrons": -0.696, "holes": 0.203}, "dielectric-dependent hybrid": {"electrons": -0.814, "holes": -0.017}, "that hybrid with spin–orbit coupling": {"electrons": -0.814, "holes": -0.017}}, "calculated_alignment": "between straddling and staggered, as one barrier is under 0.1 eV", "layers": [{"material": "β-AlIn₀.₂₅Ga₀.₇₅O₃", "is_an_ordered_model_of_an_alloy": true, "strains_along_the_cell_vectors_in_the_plane_percent": [1.63, 1.83], "principal_strains_in_the_plane_percent": [1.6, 1.9], "strain_along_the_growth_percent": -1.2, "mean_bonds_A": {"In–O": 2.144, "Al–O": 1.963, "Ga–O in tetrahedra": 1.85, "Al–O in tetrahedra": 1.804}, "electronic_permittivity_r2scan": 3.42, "share_of_exact_exchange": 0.293, "orbitals_of_the_edges_r2scan": {"valence": {"O 2p": 0.981, "Al 3p": 0.007}, "conduction": {"O 2s": 0.28, "O 2p": 0.091, "In 5s": 0.171, "Al 3s": 0.138, "Al 3p": 0.009, "Ga 4s": 0.292, "Ga 4p": 0.017}}, "gap_eV": {"r²SCAN": 3.306, "HSE06": 4.405, "dielectric-dependent hybrid": 5.578, "that hybrid with spin–orbit coupling": 5.578}, "structure_before_relaxing_A": {"symbols": ["O", "O", "O", "O", "O", "O", "O", "O", "O", "O", "O", "O", "In", "Al", "Al", "Al", "Ga", "Al", "Ga", "Ga"], "cell": [[5.861, 0.0, 0.0], [-2.865968, 12.101253, 0.0], [0.0, 0.0, 2.989663]], "positions": [[0.171825, 1.996707, 0.0], [2.803931, 2.093517, 0.0], [0.084757, 6.002222, 0.0], [2.910275, 6.099032, 0.0], [0.191102, 10.007736, 0.0], [2.823207, 10.104546, 0.0], [4.343259, 0.048405, 1.494832], [1.624086, 3.95711, 1.494832], [4.256191, 4.05392, 1.494832], [-1.261159, 8.047333, 1.494832], [1.370947, 8.144143, 1.494832], [-1.348227, 12.052848, 1.494832], [3.046217, 4.114426, 0.0], [-0.051185, 7.986827, 0.0], [1.381799, 1.9362, 1.494832], [1.613233, 10.165053, 1.494832], [4.401558, 1.089113, 0.0], [-1.406526, 11.01214, 0.0], [0.026458, 4.961514, 1.494832], [2.968574, 7.139739, 1.494832]]}, "structure_after_relaxing_A": {"symbols": ["O", "O", "O", "O", "O", "O", "O", "O", "O", "O", "O", "O", "In", "Al", "Al", "Al", "Ga", "Al", "Ga", "Ga"], "cell": [[5.861, 0.0, 0.0], [-2.865968, 12.101253, 0.0], [0.0, 0.0, 2.984741]], "positions": [[0.188647, 1.763666, 0.0], [2.709728, 1.911039, 0.0], [0.156641, 6.167692, -0.0], [2.954203, 6.294185, 0.0], [0.156056, 10.022615, -0.0], [2.798125, 10.169431, 0.0], [4.302683, -0.063266, 1.49237], [1.466126, 3.830854, 1.49237], [4.432325, 4.050932, 1.49237], [-1.15093, 8.103379, 1.49237], [1.375967, 8.283759, 1.49237], [-1.39019, 11.927781, 1.49237], [2.993163, 4.14066, 0.0], [0.0157, 8.082572, 0.0], [1.339398, 1.733892, 1.49237], [1.581753, 10.198797, 1.49237], [4.366964, 0.996799, 0.0], [-1.436149, 10.957024, 0.0], [0.066088, 5.082322, 1.49237], [3.024024, 7.358398, 1.49237]]}}, {"material": "β-In₀.₂₅Ga₁.₇₅O₃", "is_an_ordered_model_of_an_alloy": true, "strains_along_the_cell_vectors_in_the_plane_percent": [0.0, 0.0], "principal_strains_in_the_plane_percent": [0.0, 0.0], "strain_along_the_growth_percent": 0.03, "mean_bonds_A": {"In–O": 2.141, "Ga–O": 2.011, "Ga–O in tetrahedra": 1.848}, "electronic_permittivity_r2scan": 3.82, "share_of_exact_exchange": 0.262, "orbitals_of_the_edges_r2scan": {"valence": {"O 2p": 0.984, "Ga 3d": 0.011}, "conduction": {"O 2s": 0.308, "O 2p": 0.015, "In 5s": 0.106, "Ga 4s": 0.559, "Ga 4p": 0.011}}, "gap_eV": {"r²SCAN": 2.782, "HSE06": 3.912, "dielectric-dependent hybrid": 4.746, "that hybrid with spin–orbit coupling": 4.747}, "structure_before_relaxing_A": {"symbols": ["O", "O", "O", "O", "O", "O", "O", "O", "O", "O", "O", "O", "In", "Ga", "Ga", "Ga", "Ga", "Ga", "Ga", "Ga"], "cell": [[5.861, 0.0, 0.0], [-2.865968, 12.101253, 0.0], [0.0, 0.0, 3.086]], "positions": [[0.171825, 1.996707, 0.0], [2.803931, 2.093517, 0.0], [0.084757, 6.002222, 0.0], [2.910275, 6.099032, 0.0], [0.191102, 10.007736, 0.0], [2.823207, 10.104546, 0.0], [4.343259, 0.048405, 1.543], [1.624086, 3.95711, 1.543], [4.256191, 4.05392, 1.543], [-1.261159, 8.047333, 1.543], [1.370947, 8.144143, 1.543], [-1.348227, 12.052848, 1.543], [3.046217, 4.114426, 0.0], [-0.051185, 7.986827, 0.0], [1.381799, 1.9362, 1.543], [1.613233, 10.165053, 1.543], [4.401558, 1.089113, 0.0], [-1.406526, 11.01214, 0.0], [0.026458, 4.961514, 1.543], [2.968574, 7.139739, 1.543]]}, "structure_after_relaxing_A": {"symbols": ["O", "O", "O", "O", "O", "O", "O", "O", "O", "O", "O", "O", "In", "Ga", "Ga", "Ga", "Ga", "Ga", "Ga", "Ga"], "cell": [[5.861, 0.0, 0.0], [-2.865968, 12.101253, 0.0], [0.0, 0.0, 3.086981]], "positions": [[0.136097, 1.854593, 0.0], [2.745886, 1.959608, 0.0], [0.1395, 6.067991, 0.0], [2.956919, 6.281229, 0.0], [0.186594, 10.015025, 0.0], [2.810455, 10.108569, 0.0], [4.326819, 0.004316, 1.54349], [1.513977, 3.885846, 1.54349], [4.414574, 4.054143, 1.54349], [-1.205242, 8.082825, 1.54349], [1.381438, 8.207431, 1.54349], [-1.386282, 11.984936, 1.54349], [3.024133, 4.14363, 0.0], [-0.011925, 8.022356, 0.0], [1.319384, 1.822645, 1.54349], [1.597009, 10.188692, 1.54349], [4.357974, 1.011979, 0.0], [-1.42324, 10.978329, 0.0], [0.061855, 5.051211, 1.54349], [3.004398, 7.287177, 1.54349]]}}], "superlattice": {"thicknesses_A": {"β-AlIn₀.₂₅Ga₀.₇₅O₃": 10.4, "β-In₀.₂₅Ga₁.₇₅O₃": 10.8}, "atoms_held": [2, 5, 9, 12, 16, 19, 22, 25, 29, 32, 36, 39, 44, 47, 50, 53, 58, 61, 64, 67, 71, 74, 78, 81, 85, 88, 93, 96, 100, 103, 107, 110, 113, 116, 121, 124, 127, 130, 135, 138], "structure_before_relaxing_A": {"symbols": ["O", "O", "O", "O", "O", "O", "O", "O", "O", "O", "O", "O", "O", "O", "O", "O", "O", "O", "O", "O", "O", "O", "O", "O", "O", "O", "O", "O", "O", "O", "O", "O", "O", "O", "O", "O", "O", "O", "O", "O", "O", "O", "In", "In", "In", "In", "Al", "Al", "Al", "Al", "Al", "Al", "Al", "Al", "Al", "Al", "Ga", "Ga", "Ga", "Ga", "Al", "Al", "Al", "Ga", "Ga", "Ga", "Ga", "Ga", "Ga", "Ga", "O", "O", "O", "O", "O", "O", "O", "O", "O", "O", "O", "O", "O", "O", "O", "O", "O", "O", "O", "O", "O", "O", "O", "O", "O", "O", "O", "O", "O", "O", "O", "O", "O", "O", "O", "O", "O", "O", "O", "O", "O", "O", "In", "In", "In", "Ga", "Ga", "Ga", "Ga", "Ga", "Ga", "Ga", "Ga", "Ga", "Ga", "Ga", "Ga", "Ga", "Ga", "Ga", "Ga", "Ga", "Ga", "Ga", "Ga", "Ga", "Ga", "Ga", "Ga", "Ga"], "cell": [[5.861, 0.0, 0.0], [-2.865968, 12.101253, 0.0], [0.0, 0.0, 21.251027]], "positions": [[0.188647, 1.763666, 0.0], [0.188647, 1.763666, 2.984741], [0.188647, 1.763666, 5.969482], [0.188647, 1.763666, 8.954223], [2.709728, 1.911039, 2.984741], [2.709728, 1.911039, 5.969482], [2.709728, 1.911039, 8.954223], [0.156641, 6.167692, 0.0], [0.156641, 6.167692, 2.984741], [0.156641, 6.167692, 5.969482], [0.156641, 6.167692, 8.954223], [2.954203, 6.294185, 2.984741], [2.954203, 6.294185, 5.969482], [2.954203, 6.294185, 8.954223], [0.156056, 10.022615, 0.0], [0.156056, 10.022615, 2.984741], [0.156056, 10.022615, 5.969482], [0.156056, 10.022615, 8.954223], [2.798125, 10.169431, 2.984741], [2.798125, 10.169431, 5.969482], [2.798125, 10.169431, 8.954223], [1.436715, 12.037987, 1.49237], [1.436715, 12.037987, 4.477111], [1.436715, 12.037987, 7.461852], [1.466126, 3.830854, 1.49237], [1.466126, 3.830854, 4.477111], [1.466126, 3.830854, 7.461852], [1.466126, 3.830854, 10.446593], [4.432325, 4.050932, 1.49237], [4.432325, 4.050932, 4.477111], [4.432325, 4.050932, 7.461852], [-1.15093, 8.103379, 1.49237], [-1.15093, 8.103379, 4.477111], [-1.15093, 8.103379, 7.461852], [-1.15093, 8.103379, 10.446593], [1.375967, 8.283759, 1.49237], [1.375967, 8.283759, 4.477111], [1.375967, 8.283759, 7.461852], [-1.39019, 11.927781, 1.49237], [-1.39019, 11.927781, 4.477111], [-1.39019, 11.927781, 7.461852], [-1.39019, 11.927781, 10.446593], [2.993163, 4.14066, 0.0], [2.993163, 4.14066, 2.984741], [2.993163, 4.14066, 5.969482], [2.993163, 4.14066, 8.954223], [0.0157, 8.082572, 2.984741], [0.0157, 8.082572, 5.969482], [0.0157, 8.082572, 8.954223], [1.339398, 1.733892, 1.49237], [1.339398, 1.733892, 4.477111], [1.339398, 1.733892, 7.461852], [1.581753, 10.198797, 1.49237], [1.581753, 10.198797, 4.477111], [1.581753, 10.198797, 7.461852], [1.581753, 10.198797, 10.446593], [4.366964, 0.996799, 0.0], [4.366964, 0.996799, 2.984741], [4.366964, 0.996799, 5.969482], [4.366964, 0.996799, 8.954223], [-1.436149, 10.957024, 2.984741], [-1.436149, 10.957024, 5.969482], [-1.436149, 10.957024, 8.954223], [0.066088, 5.082322, 1.49237], [0.066088, 5.082322, 4.477111], [0.066088, 5.082322, 7.461852], [3.024024, 7.358398, 1.49237], [3.024024, 7.358398, 4.477111], [3.024024, 7.358398, 7.461852], [3.024024, 7.358398, 10.446593], [0.136097, 1.854593, 11.990084], [0.136097, 1.854593, 15.077065], [0.136097, 1.854593, 18.164046], [2.745886, 1.959608, 11.990084], [2.745886, 1.959608, 15.077065], [2.745886, 1.959608, 18.164046], [2.745886, 1.959608, 0.0], [0.1395, 6.067991, 11.990084], [0.1395, 6.067991, 15.077065], [0.1395, 6.067991, 18.164046], [2.956919, 6.281229, 11.990084], [2.956919, 6.281229, 15.077065], [2.956919, 6.281229, 18.164046], [2.956919, 6.281229, 0.0], [0.186594, 10.015025, 11.990084], [0.186594, 10.015025, 15.077065], [0.186594, 10.015025, 18.164046], [2.810455, 10.108569, 11.990084], [2.810455, 10.108569, 15.077065], [2.810455, 10.108569, 18.164046], [2.810455, 10.108569, 0.0], [4.326819, 0.004316, 10.446593], [4.326819, 0.004316, 13.533574], [4.326819, 0.004316, 16.620555], [4.326819, 0.004316, 19.707536], [1.513977, 3.885846, 13.533574], [1.513977, 3.885846, 16.620555], [1.513977, 3.885846, 19.707536], [4.414574, 4.054143, 10.446593], [4.414574, 4.054143, 13.533574], [4.414574, 4.054143, 16.620555], [4.414574, 4.054143, 19.707536], [-1.205242, 8.082825, 13.533574], [-1.205242, 8.082825, 16.620555], [-1.205242, 8.082825, 19.707536], [1.381438, 8.207431, 10.446593], [1.381438, 8.207431, 13.533574], [1.381438, 8.207431, 16.620555], [1.381438, 8.207431, 19.707536], [-1.386282, 11.984936, 13.533574], [-1.386282, 11.984936, 16.620555], [-1.386282, 11.984936, 19.707536], [3.024133, 4.14363, 11.990084], [3.024133, 4.14363, 15.077065], [3.024133, 4.14363, 18.164046], [-0.011925, 8.022356, 11.990084], [-0.011925, 8.022356, 15.077065], [-0.011925, 8.022356, 18.164046], [-0.011925, 8.022356, 0.0], [1.319384, 1.822645, 10.446593], [1.319384, 1.822645, 13.533574], [1.319384, 1.822645, 16.620555], [1.319384, 1.822645, 19.707536], [1.597009, 10.188692, 13.533574], [1.597009, 10.188692, 16.620555], [1.597009, 10.188692, 19.707536], [4.357974, 1.011979, 11.990084], [4.357974, 1.011979, 15.077065], [4.357974, 1.011979, 18.164046], [-1.42324, 10.978329, 11.990084], [-1.42324, 10.978329, 15.077065], [-1.42324, 10.978329, 18.164046], [-1.42324, 10.978329, 0.0], [0.061855, 5.051211, 10.446593], [0.061855, 5.051211, 13.533574], [0.061855, 5.051211, 16.620555], [0.061855, 5.051211, 19.707536], [3.004398, 7.287177, 13.533574], [3.004398, 7.287177, 16.620555], [3.004398, 7.287177, 19.707536]]}, "structure_after_relaxing_A": {"symbols": ["O", "O", "O", "O", "O", "O", "O", "O", "O", "O", "O", "O", "O", "O", "O", "O", "O", "O", "O", "O", "O", "O", "O", "O", "O", "O", "O", "O", "O", "O", "O", "O", "O", "O", "O", "O", "O", "O", "O", "O", "O", "O", "In", "In", "In", "In", "Al", "Al", "Al", "Al", "Al", "Al", "Al", "Al", "Al", "Al", "Ga", "Ga", "Ga", "Ga", "Al", "Al", "Al", "Ga", "Ga", "Ga", "Ga", "Ga", "Ga", "Ga", "O", "O", "O", "O", "O", "O", "O", "O", "O", "O", "O", "O", "O", "O", "O", "O", "O", "O", "O", "O", "O", "O", "O", "O", "O", "O", "O", "O", "O", "O", "O", "O", "O", "O", "O", "O", "O", "O", "O", "O", "O", "O", "In", "In", "In", "Ga", "Ga", "Ga", "Ga", "Ga", "Ga", "Ga", "Ga", "Ga", "Ga", "Ga", "Ga", "Ga", "Ga", "Ga", "Ga", "Ga", "Ga", "Ga", "Ga", "Ga", "Ga", "Ga", "Ga", "Ga"], "cell": [[5.861, 0.0, 0.0], [-2.865968, 12.101253, 0.0], [0.0, 0.0, 21.251027]], "positions": [[0.162167, 1.803569, 0.040662], [0.179229, 1.786842, 2.99767], [0.188647, 1.763666, 5.969482], [0.150331, 1.798971, 8.899041], [2.712688, 1.918679, 3.000128], [2.709728, 1.911039, 5.969482], [2.728338, 1.930245, 8.903763], [0.14781, 6.084271, -0.04107], [0.154167, 6.15277, 2.973696], [0.156641, 6.167692, 5.969482], [0.151849, 6.161104, 8.972857], [2.949484, 6.281663, 2.989186], [2.954203, 6.294185, 5.969482], [2.950427, 6.286581, 8.969473], [0.20147, 10.027141, 0.020751], [0.155475, 10.024027, 2.984234], [0.156056, 10.022615, 5.969482], [0.15333, 10.02008, 8.961356], [2.797264, 10.175125, 2.994535], [2.798125, 10.169431, 5.969482], [2.788679, 10.175634, 8.951422], [1.444825, 12.036607, 1.48002], [1.436715, 12.037987, 4.477111], [1.430511, 12.030181, 7.461547], [1.476723, 3.826435, 1.481179], [1.466126, 3.830854, 4.477111], [1.474152, 3.842019, 7.468051], [1.494448, 3.884329, 10.482736], [4.420502, 4.047932, 1.47804], [4.432325, 4.050932, 4.477111], [4.432078, 4.071224, 7.463123], [-1.179147, 8.093917, 1.536918], [-1.15093, 8.103379, 4.477111], [-1.150715, 8.099677, 7.464271], [-1.177369, 8.093977, 10.4225], [1.385977, 8.269383, 1.548674], [1.375967, 8.283759, 4.477111], [1.376461, 8.279455, 7.460026], [-1.386828, 11.983862, 1.554212], [-1.39019, 11.927781, 4.477111], [-1.392303, 11.926716, 7.458679], [-1.390449, 11.936897, 10.406194], [3.004397, 4.138578, -0.032993], [2.997063, 4.137054, 2.98344], [2.993163, 4.14066, 5.969482], [3.009209, 4.140956, 8.968127], [0.021987, 8.070091, 2.994697], [0.0157, 8.082572, 5.969482], [0.020518, 8.073078, 8.953542], [1.341596, 1.770993, 1.51278], [1.339398, 1.733892, 4.477111], [1.345364, 1.739908, 7.4469], [1.573778, 10.190801, 1.518877], [1.581753, 10.198797, 4.477111], [1.582527, 10.194825, 7.456475], [1.572405, 10.190109, 10.438827], [4.358929, 1.004746, -0.012542], [4.367799, 0.996482, 2.979373], [4.366964, 0.996799, 5.969482], [4.355922, 0.980655, 8.960967], [-1.436925, 10.954035, 2.998372], [-1.436149, 10.957024, 5.969482], [-1.441333, 10.943111, 8.938911], [0.065019, 5.053076, 1.488916], [0.066088, 5.082322, 4.477111], [0.073665, 5.08566, 7.467714], [3.009491, 7.332264, 1.485046], [3.024024, 7.358398, 4.477111], [3.02533, 7.346855, 7.472504], [3.008566, 7.335694, 10.476616], [0.129558, 1.822316, 11.988982], [0.136097, 1.854593, 15.077065], [0.135805, 1.852017, 18.166114], [2.740307, 1.947296, 11.986508], [2.745886, 1.959608, 15.077065], [2.741665, 1.954944, 18.166024], [2.727212, 1.93469, 0.038752], [0.145319, 6.094305, 12.013115], [0.1395, 6.067991, 15.077065], [0.136465, 6.073663, 18.15637], [2.958884, 6.3002, 11.99922], [2.956919, 6.281229, 15.077065], [2.955514, 6.2743, 18.156692], [2.957349, 6.289168, -0.03054], [0.200327, 10.024005, 11.949668], [0.186594, 10.015025, 15.077065], [0.190578, 10.019107, 18.159313], [2.776645, 10.112094, 11.932892], [2.810455, 10.108569, 15.077065], [2.811933, 10.105287, 18.165744], [2.787781, 10.113082, 0.039733], [4.312251, -0.055578, 10.481672], [4.321094, -0.005145, 13.545035], [4.326819, 0.004316, 16.620555], [4.328142, 0.007018, 19.693618], [1.508833, 3.880694, 13.538727], [1.513977, 3.885846, 16.620555], [1.500466, 3.871174, 19.692625], [4.427905, 4.056073, 10.483668], [4.415155, 4.054417, 13.53749], [4.414574, 4.054143, 16.620555], [4.414764, 4.033796, 19.693706], [-1.209857, 8.107288, 13.533583], [-1.205242, 8.082825, 16.620555], [-1.211533, 8.106299, 19.695144], [1.385369, 8.273002, 10.408313], [1.380601, 8.216735, 13.530837], [1.381438, 8.207431, 16.620555], [1.380761, 8.218189, 19.700702], [-1.394709, 11.965944, 13.518287], [-1.386282, 11.984936, 16.620555], [-1.389747, 11.970646, 19.71098], [3.015685, 4.14845, 12.005021], [3.024133, 4.14363, 15.077065], [3.019499, 4.135041, 18.156671], [-0.015347, 8.044238, 11.986976], [-0.011925, 8.022356, 15.077065], [-0.009944, 8.03217, 18.158742], [-0.012023, 8.040001, -0.017792], [1.311713, 1.783538, 10.451974], [1.316036, 1.807747, 13.529623], [1.319384, 1.822645, 16.620555], [1.305794, 1.80496, 19.718246], [1.603554, 10.187222, 13.519406], [1.597009, 10.188692, 16.620555], [1.606037, 10.196127, 19.717296], [4.346495, 0.986026, 11.997178], [4.357974, 1.011979, 15.077065], [4.355816, 1.014359, 18.156229], [-1.437814, 10.958398, 11.967996], [-1.42324, 10.978329, 15.077065], [-1.421412, 10.973825, 18.16246], [-1.432036, 10.973703, 0.011476], [0.060682, 5.082165, 10.470777], [0.061687, 5.052709, 13.536856], [0.061855, 5.051211, 16.620555], [0.053402, 5.046968, 19.68789], [3.005325, 7.297809, 13.543087], [3.004398, 7.287177, 16.620555], [3.003583, 7.297358, 19.684478]]}}, "run_times": ["r²SCAN relaxation of a strained layer in the DFT code, 2 runs (20 atoms): 34 to 73 s each on 16 vCPUs (AMD EPYC, Intel Xeon).", "r²SCAN bands and permittivity of a strained layer in the DFT code, 2 runs (20 atoms): 73 to 154 s each on 16 vCPUs (AMD EPYC, Intel Xeon).", "r²SCAN, HSE06, dielectric-dependent hybrid and spin–orbit levels of a strained layer in the DFT code, 2 runs (20 atoms): 66 to 131 s each on 16 vCPUs (AMD EPYC, Intel Xeon).", "r²SCAN relaxation of the superlattice (140 atoms): 102 s on 16 vCPUs (AMD EPYC)."]}